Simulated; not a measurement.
{"formula": "Cr2Te2BrCl", "space_group": "Pmm2", "property": "orbital make-up of the electronic states", "method": {"name": "r²SCAN+rVV10, with Löwdin's projections of the states", "program": "our DFT code", "known_error": "In our tests on 61 crystals, our DFT code and VASP agreed within 0.05 eV on a centre and 1 point on a share nine times in ten, but another choice of orbitals often changes a share by 10 to 60% of itself, and typically moves a centre by 0.1 eV, or by 0.3 for an early metal's d and 0.7 for a metal's p."}, "notes": ["Our DFT code projects the states on free atoms' orbitals, made orthogonal by Löwdin's method, and our own script averages over energy, so counts and shares are approximate.", "A shell's centre is the mean energy of the middle 80% of its filled states, over all its element's atoms, and its marks are the means around their 10% and 90% points. Its count includes its share of the bonds, so a formally empty shell has one too.", "Energies are from the Fermi level, and states are counted down to −17 eV. A shell may have gaps between its marks, so its centre is a mean and needn't be a level. Weight in a distant band can pull a mark far out, and the centre too.", "Densities of states are of both spins, and are converged to about 5%, except beside narrow peaks and in dips. Those at the Fermi level are averaged over about 0.1 eV, so beside a steep edge they take in its tail.", "The rest of the states lies in shells that aren't named, such as most elements' outer s, or in no orbital, as between the atoms. Most metals' empty p shells aren't projected on, so their neighbours' counts and shares take in part of that weight.", "These states are calculated without spin–orbit coupling, which would split Br 4p and Te 5p.", "The remaining notes are on the crystal's structure and ground state.", "Without a U, r²SCAN+rVV10 can turn an insulating oxide or halide with moments into a metal.", "r²SCAN+rVV10 can give a metal moments that are too large, or that the real one lacks, and can choose the wrong order.", "r²SCAN's large moments on Cr made several metals' volumes over 5% too large in our tests."], "caution": "The crystal's structure or ground state is in some doubt; see the notes after the results.", "structure": {"cell": {"a": 3.685, "b": 5.474, "c": 7.568}, "sites": [["Cr", "1a", 0, 0, 0], ["Cr", "1d", 0.5, 0.5, 0.317], ["Te", "1b", 0, 0.5, 0.0554], ["Te", "1c", 0.5, 0, 0.2635], ["Br", "1b", 0, 0.5, 0.5447], ["Cl", "1c", 0.5, 0, 0.7955]], "relaxed_in": "r²SCAN+rVV10", "starting_structure": "a calculated one, made by putting other elements into a structure from the Materials Project or the Crystallography Open Database and relaxing it with the learned potential PET-OMat"}, "values": {"filled_shells": {"Cr 3d": {"electrons_per_atom": 4.8, "centre_eV": -2.3, "lower_mark_eV": -4.6, "upper_mark_eV": -1.1}, "Te 5s": {"electrons_per_atom": 1.8, "centre_eV": -11.19, "lower_mark_eV": -12.1, "upper_mark_eV": -8.7}, "Te 5p": {"electrons_per_atom": 4.4, "centre_eV": -2.76, "lower_mark_eV": -5.0, "upper_mark_eV": -1.0}, "Br 4p": {"electrons_per_atom": 5.4, "centre_eV": -3.28, "lower_mark_eV": -4.7, "upper_mark_eV": -1.4}, "Cl 3p": {"electrons_per_atom": 5.5, "centre_eV": -3.87, "lower_mark_eV": -5.0, "upper_mark_eV": -1.8}}, "states_at_the_fermi_level_per_eV_per_atom": 0.19, "mean_states_per_eV_per_atom_in_ranges_from_the_fermi_level": {"−1.5 to 0 eV": 0.64, "−0.3 to 0 eV": 0.099, "0 to 0.3 eV": 0.2, "0 to 1.5 eV": 0.22}, "shares_at_the_fermi_level_percent": {"Cr 3d": 63, "Te 5p": 20, "Te 5s": 7, "Br 4p": 4, "Cl 3p": 3, "the rest": 3}, "states_at_the_fermi_level_per_eV_per_atom_of_its_element": {"Cr 3d": 0.36, "Te 5s": 0.039, "Te 5p": 0.11, "Br 4p": 0.042, "Cl 3p": 0.036}}, "ground_state": {"method": "r²SCAN+rVV10", "program": "our DFT code", "energy_above_hull_meV_per_atom": 36, "magnetic_order": "ferromagnetic", "kind_of_order_is_decided_in_this_method": false}, "notes_on_the_results": {"notes": ["Within 1.5 eV of the Fermi level the density of states, per eV and atom and averaged over about 0.1 eV, is highest (1.64) at the lower end of that range. Within 1.5 eV of the Fermi level it is lowest (0.085) at −0.15 eV.", "The remaining notes are on the crystal's structure and ground state.", "The crystal's relaxation moved far from the starting structure.", "The magnetic order is undecided, since the lowest states are too close to rank with confidence."]}, "run_times": {"this_property": ["Our DFT code, r²SCAN+rVV10 single point with density of states (6 atoms, 350 k-points, 1,944-point k-mesh for the density of states, spin-polarised): 77 s on 16 vCPUs (Intel Xeon)."]}}